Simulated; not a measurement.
{"formula": "Cu2WSe4", "space_group": "I-42m", "property": "infrared spectrum", "method": {"name": "r²SCAN+rVV10, from the harmonic vibrations at Γ and the Born charges, with the response to a field in r²SCAN", "program": "dft", "known_error": "In our tests of r²SCAN on 200 measured infrared and Raman lines of 41 crystals, half of the frequencies were within 1.6% and nine in ten within 7%, soft ones worst, but no intensity was compared with a measurement."}, "notes": ["By symmetry, the optical modes are 2A1 + B1, seen in Raman spectra alone; 3B2 + 5E, seen in both Raman and infrared spectra; and 2A2, seen in neither.", "Only a few kinds of bond are examined in naming a mode's motion, so it may also stretch others.", "The lines are at their harmonic, transverse frequencies. Stability away from Γ wasn't calculated. Intensities are areas, averaged over directions and for a mole of the formula as it's written. A relative one has the largest as 100, and is null where symmetry forbids the line. Brackets give the direction of the field that is absorbed. Only the main shares of the kinetic energy are given.", "The values leave out spin–orbit coupling.", "The remaining notes are on the crystal's structure and ground state.", "r²SCAN+rVV10 puts Cu's and Ag's filled d levels too high, so such a compound's gap is typically 0.6 to 1.1 eV too narrow, and can close."], "values": {"infrared_active_lines": 8, "strongest_line_cm-1": 301, "its_intensity_km_per_mol": 189, "total_intensity_km_per_mol": 229, "highest_polar_longitudinal_frequency_cm-1": 308, "lines": [{"frequency_cm-1": 77, "symmetry": "E (⊥ c)", "relative_intensity": 0, "raman_active": true, "kinetic_energy": "Se 66%, Cu 32%"}, {"frequency_cm-1": 82, "symmetry": "A2", "relative_intensity": null, "raman_active": false, "kinetic_energy": "Cu 54%, Se 46%"}, {"frequency_cm-1": 92, "symmetry": "B2 (∥ c)", "relative_intensity": 1, "raman_active": true, "kinetic_energy": "Se 59%, W 31%"}, {"frequency_cm-1": 140, "symmetry": "A1", "relative_intensity": null, "raman_active": true, "kinetic_energy": "Se 100%"}, {"frequency_cm-1": 146, "symmetry": "E (⊥ c)", "relative_intensity": 2, "raman_active": true, "kinetic_energy": "Se 57%, W 30%"}, {"frequency_cm-1": 164, "symmetry": "E (⊥ c)", "relative_intensity": 0, "raman_active": true, "kinetic_energy": "Cu 68%, Se 30%", "motion": "stretches Cu–Se"}, {"frequency_cm-1": 177, "symmetry": "B2 (∥ c)", "relative_intensity": 0, "raman_active": true, "kinetic_energy": "Cu 64%, Se 29%", "motion": "stretches Cu–Se"}, {"frequency_cm-1": 181, "symmetry": "B1", "relative_intensity": null, "raman_active": true, "kinetic_energy": "Se 100%", "motion": "stretches Cu–Se"}, {"frequency_cm-1": 197, "symmetry": "A2", "relative_intensity": null, "raman_active": false, "kinetic_energy": "Se 54%, Cu 46%", "motion": "stretches Cu–Se"}, {"frequency_cm-1": 203, "symmetry": "E (⊥ c)", "relative_intensity": 2, "raman_active": true, "kinetic_energy": "Cu 59%, Se 41%", "motion": "stretches Cu–Se"}, {"frequency_cm-1": 271, "symmetry": "A1", "relative_intensity": null, "raman_active": true, "kinetic_energy": "Se 100%", "motion": "stretches W–Se"}, {"frequency_cm-1": 301, "symmetry": "E (⊥ c)", "relative_intensity": 100, "raman_active": true, "kinetic_energy": "Se 56%, W 36%", "motion": "stretches W–Se"}, {"frequency_cm-1": 306, "symmetry": "B2 (∥ c)", "relative_intensity": 15, "raman_active": true, "kinetic_energy": "Se 62%, W 33%", "motion": "stretches W–Se"}]}, "structure": {"cell": {"a": 5.517, "c": 10.797}, "sites": [["Cu", "4c", 0, 0.5, 0], ["W", "2a", 0, 0, 0], ["Se", "8i", 0.2433, 0.2433, 0.1305]], "relaxed_in": "r²SCAN+rVV10", "starting_structure": "a calculated one from the Materials Project"}, "ground_state": {"method": "r²SCAN+rVV10", "program": "dft", "energy_above_hull_meV_per_atom": 6, "magnetic_order": "none"}, "notes_on_the_results": {"notes": ["The Born charges, as means over directions and each element's atoms, are 0.13 for Cu, 1.86 for W and −0.53 for Se. A line's dipole needn't follow from the mean Born charges, since their principal values run from −0.24 to 0.40 for Cu, from 0.98 to 2.30 for W and from −1.71 to 0.27 for Se."]}, "run_times": {"this_property": ["r²SCAN+rVV10 finite-difference Γ-point phonons with their ground state (7 atoms, 5×5×5 k-mesh): 2.0 min on 4 vCPUs (Intel Xeon Platinum 8488C).", "r²SCAN DFPT permittivity and Born charges with their ground state (7 atoms, 5×5×5 k-mesh, further k-points of its own for the field's response): 23 s on 4 vCPUs (AMD EPYC 9R45).", "Together these used 9.5 vCPU-minutes."]}}